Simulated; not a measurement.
{"title": "Surface group's replacement, on hydroxylated hexagonal La₂O₃(0001), with 10.0 OH per nm²: H₂S replaces a surface OH with SH, releasing H₂O", "sort": "surface group's replacement", "process": "Steps of this sort occur in a surface's treatment before or during atomic layer deposition. These molecules and this surface are one of many combinations that were calculated for comparison, and need not be a working process.", "equation": "OH* + H₂S → SH* + H₂O", "notation": "A star marks what is bound to the surface.", "surface": "hydroxylated hexagonal La₂O₃(0001), with 10.0 OH per nm²", "molecules": ["H₂S, hydrogen sulfide", "H₂O, water"], "series": [{"series": "on several surfaces: H₂S replaces a surface OH with SH, releasing H₂O", "what_changes": "the surface", "here": "hydroxylated hexagonal La₂O₃(0001), with 10.0 OH per nm²"}, {"series": "on hydroxylated hexagonal La₂O₃(0001), with 10.0 OH per nm²: HY replaces a surface OH with Y, releasing H₂O", "what_changes": "the molecule HY", "here": "H₂S"}], "method": {"slab": "The slab was cut from the bulk crystal, with 2 layers of five planes, of which the lowest is held. Water was split on it, at places that were sought with the learned potential PET-MAD and ranked in r²SCAN+rVV10. Its top layer is an oxyhydroxide, with one OH in twelve buried. Its back is bare and relaxed. The cell has r²SCAN+rVV10's own lattice constants. The ending has many forms. This is the lowest that a search found in this cell, and an adsorbate may bring about a lower one. For this record DFT relaxed all but the 45 held atoms of the slab's 108 (La₃₆H₁₂O₆₀), in a periodic cell of 11.79 by 11.79 Å at 120° (1.20 nm²) that is 27.5 Å high.", "dft": "Plane-wave PAW DFT in our DFT code, with a cutoff of 540 eV (around which the plane waves fade out), the Γ point alone, Gaussian smearing of 0.01 eV and a dipole correction. Each gas is one molecule in a box, at the same cutoff. Structures were converged on r²SCAN+rVV10's own forces, to 0.03 eV/Å unless a doubt says otherwise, by our optimiser, in which a learned potential only chooses the next point. Each energy is then a single point with a search for lower electronic states, magnetic ones included. The values in HSE06-D3(BJ), rev-vdW-DF2, RPBE and ωB97M-V are such single points on r²SCAN+rVV10's structures, and not those methods' own minima or saddles. RPBE has no dispersion term, so can put a state that dispersion binds, as it does a large adsorbed molecule, far too high.", "search": "Paths were searched with the potential PET-MAD (PET-MAD-S 1.6, learned from r²SCAN without spin), with D3(BJ) added. From 4 choices of reacting atoms it relaxed 210 poses with the bonds half made, tried to climb from 32 of them to saddles, and drove the bonds from 20 other starts, and found 20 paths, repeats included. The choices were of these sorts: in place of an OH bonded to two La, with the molecule's hydrogen going straight to the OH; in place of an OH bonded to two La, with the molecule's proton passed on by an OH bonded to three La. A second learned potential made 152 further searches for saddles and relaxed 200 poses of the adsorbed gas. 5 of the lowest paths were then tried in DFT. The record gives one that runs downhill from the gas if there is one, and otherwise the lowest, preferring those without side reactions. A lower path, or another reaction altogether, may exist. Any barrier between the gas and the path's start wasn't searched for in DFT.", "zero_point_terms": "They are harmonic, from the vibrations of 7 atoms at and around the reacting bonds, with all the others held. Each is for r²SCAN+rVV10's own states, and needn't suit a method whose value is between others.", "warnings": "The optimiser's points go through the program's interface for dynamics, which can warn of a trajectory's energy whenever the search jumps to an unrelated structure. A real change of electronic state at a given structure shows against its single point, and is then listed as a doubt."}, "known_errors": ["This sort of step hasn't been checked against measurements. Where 17 of our saddles' energies from the gas were set against experiments, mostly for small molecules on silicon and metals, r²SCAN+rVV10 was off by 0.38 eV on average (70% of their mean size), and too low in 16. On the same structures the error was 0.30 eV (55%) in rev-vdW-DF2, 0.28 eV (51%) in RPBE.", "In 97 random steps of this kind, searched with one potential, a second search with twice the tries found a path more than 0.1 eV lower, or one with no barrier, in 16, where barriers averaged 0.9 eV. Three slower ones hadn't ended, and neither search can find a mechanism that wasn't among its routes.", "On our structures, mostly of non-metals, VASP's single points repeated 133 of r²SCAN+rVV10's barriers to 0.008 eV on average (1% of their mean size), and 159 reaction energies to 0.012 eV (1%). A finer k-mesh moved such values by under 0.01 eV on average (under 1%), and by 0.17 eV at most.", "Energies are electronic ones, extrapolated to no smearing, with no zero-point, thermal or entropy terms and no spin–orbit coupling. They hold for this slab and coverage, and the slab's size wasn't varied for this case."], "doubts": ["Some of these results are doubtful; see the notes after them."], "reacting_bonds": {"site_and_mechanism": "in place of an OH bonded to two La, with the molecule's hydrogen going straight to the OH", "bonds_to_form": ["H110–O101", "La80–S109"], "bonds_to_break": ["S109–H110"], "bonds_free_to_break_or_stay": ["La78–O101", "La80–O101"]}, "outcome": "No barrier was found along this path. DFT followed it downhill to the reacted state. It starts 0.23 eV below the reactants apart, with the gas's nearest atom 2.6 Å from one of the surface's. The gas can also stay whole, as the adsorbed complex, and the barrier from that is unknown. The path's largest rise is from the path's end to the products apart.", "values": [{"quantity": "barrier from the path's start to its end", "definition": "No saddle was found, in r²SCAN+rVV10. The other methods didn't test that.", "eV": {"r²SCAN+rVV10": 0.0}}, {"quantity": "largest rise", "definition": "Each method's own largest rise from one state to a later one, between the reactants and the products, among the states that it calculated, but for the adsorbed complex. In r²SCAN+rVV10 it's from the path's end to the products apart.", "eV": {"r²SCAN+rVV10": 0.43, "HSE06-D3(BJ)": 0.32, "rev-vdW-DF2": 0.36, "RPBE": 0.02, "ωB97M-V": 0.24}, "agreement": "The slab's 4 methods with dispersion span 0.19 eV, or 44% of r²SCAN+rVV10's value.", "zero_point_term_to_add_eV": {"r²SCAN+rVV10": -0.07}}, {"quantity": "adsorption energy", "definition": "The energy of the adsorbed complex less that of the reactants apart. It's negative where the gas binds, before it reacts. Places near the reacting sites were searched, and DFT also began from the lowest pose of a separate search over the whole face.", "eV": {"r²SCAN+rVV10": -0.54, "HSE06-D3(BJ)": -0.61, "rev-vdW-DF2": -0.46, "RPBE": 0.08, "ωB97M-V": -0.43}, "agreement": "The slab's 4 methods with dispersion agree on the sign, and span 0.18 eV, or 33% of r²SCAN+rVV10's value. RPBE, without dispersion, has the opposite sign to r²SCAN+rVV10.", "zero_point_term_to_add_eV": {"r²SCAN+rVV10": 0.07}}, {"quantity": "reaction energy", "definition": "The energy of the products apart less that of the reactants apart. It's negative where the step releases energy. The surface after was relaxed from this path's end, and may not be in its lowest form.", "eV": {"r²SCAN+rVV10": -0.29, "HSE06-D3(BJ)": -0.51, "rev-vdW-DF2": -0.23, "RPBE": -0.12, "ωB97M-V": -0.32}, "agreement": "The slab's 4 methods with dispersion agree on the sign, and span 0.28 eV, or 97% of r²SCAN+rVV10's value. RPBE, without dispersion, has the same sign as r²SCAN+rVV10.", "zero_point_term_to_add_eV": {"r²SCAN+rVV10": 0.06}}, {"quantity": "reaction energy before anything leaves", "definition": "The energy of the path's end less that of the reactants apart.", "eV": {"r²SCAN+rVV10": -0.72, "HSE06-D3(BJ)": -0.83, "rev-vdW-DF2": -0.59, "RPBE": -0.14, "ωB97M-V": -0.57}, "agreement": "The slab's 4 methods with dispersion agree on the sign, and span 0.26 eV, or 36% of r²SCAN+rVV10's value. RPBE, without dispersion, has the same sign as r²SCAN+rVV10.", "zero_point_term_to_add_eV": {"r²SCAN+rVV10": 0.13}}, {"quantity": "desorption energy of what leaves", "definition": "The energy of the products apart less that of the path's end. It includes the surface's relaxation afterwards, and no barrier to it was searched for.", "eV": {"r²SCAN+rVV10": 0.43, "HSE06-D3(BJ)": 0.32, "rev-vdW-DF2": 0.36, "RPBE": 0.02, "ωB97M-V": 0.24}, "agreement": "The slab's 4 methods with dispersion agree on the sign, and span 0.19 eV, or 44% of r²SCAN+rVV10's value.", "zero_point_term_to_add_eV": {"r²SCAN+rVV10": -0.07}}], "notes": ["A separate search over sites and conformers found no product of this equation alone that lies more than 0.05 eV below this path's."], "states": {"about": "All of these are r²SCAN+rVV10's, unless a key names another method. An atom's number is its place in the cell, and a bonded neighbour is any atom within about 1.3 times the sum of the covalent radii, which at a saddle can be a mere contact. Energies count from the surface before the step, with any arriving gas far away. Stiff vibrations are the harmonic ones above 1300 cm⁻¹, of the atoms around the reacting bonds alone. A slab's gap and edges are those of the whole thin slab at its k-points, surface states and underside included, so they aren't the material's own. Where a molecule has no bound empty level, its LUMO is a state of its box. The dipole is the whole cell's, and is positive where its positive end is on top.", "in_order": [{"state": "the surface before the step", "is": "a minimum", "lengths_Å": {"La78–O101": 2.5, "La80–O101": 2.48}, "stiff_vibrations_per_cm": [3828], "bonded_neighbours_Å": {"La78": "8 O at 2.44 to 2.71", "La80": "8 O at 2.33 to 2.79", "O101": "H104 0.96, La80 2.48, La78 2.50"}, "bader_charges_e": {"La78": 2.17, "La80": 2.15, "O101": -1.28}, "gap_eV": {"r²SCAN+rVV10": 3.76, "HSE06-D3(BJ)": 4.39}, "band_edges_from_the_vacuum_eV": {"r²SCAN+rVV10": {"highest_filled": -4.61, "lowest_empty": -0.85}, "HSE06-D3(BJ)": {"highest_filled": -5.22, "lowest_empty": -0.83}}, "dipole_e_Å": 0.69}, {"state": "the arriving gas", "is": "a molecule of H₂S", "lengths_Å": {"S109–H110": 1.34}, "stiff_vibrations_per_cm": [2703, 2716], "bonded_neighbours_Å": {"S109": "H111 1.34, H110 1.34", "H110": "S109 1.34"}, "bader_charges_e": {"S109": 0.05, "H110": -0.03}, "homo_lumo_gap_eV": {"r²SCAN+rVV10": 6.17, "HSE06-D3(BJ)": 6.44}}, {"state": "the adsorbed complex", "is": "a minimum off the path, the lowest that was found with the gas whole, which may lie at another site", "energy_eV": -0.54, "lengths_Å": {"S109–H110": 1.37, "S109–La81": 3.58, "H111–La75": 2.94}, "stiff_vibrations_per_cm": [2315, 2431, 3822], "bonded_neighbours_Å": {"La75": "O82 2.33, O69 2.40, O89 2.41, O70 2.44, O65 2.59, O87 2.61", "La81": "O82 2.33, O72 2.40, O67 2.45, O86 2.46, O90 2.64, O102 2.72, O93 3.01", "S109": "H111 1.36, H110 1.37", "H110": "S109 1.37", "H111": "S109 1.36"}, "bader_charges_e": {"La75": 2.12, "La81": 2.14, "S109": -0.23, "H110": 0.1, "H111": 0.07, "sum over the atoms from the gas": -0.06}, "gap_eV": {"r²SCAN+rVV10": 3.96, "HSE06-D3(BJ)": 4.62}, "dipole_e_Å": 0.42}, {"state": "the path's start", "is": "no minimum, but the point from which DFT's free relaxation began, as the potential's search placed it", "energy_eV": -0.23, "lengths_Å": {"H110–O101": 2.64, "La80–S109": 4.88, "S109–H110": 1.35, "La78–O101": 2.53, "La80–O101": 2.5}}, {"state": "the path's end", "is": "a minimum", "energy_eV": -0.72, "lengths_Å": {"H110–O101": 1.02, "La80–S109": 3.33, "S109–H110": 1.99, "La78–O101": 2.6, "La80–O101": 2.85}, "stiff_vibrations_per_cm": [1559, 2672, 2676, 3563], "bonded_neighbours_Å": {"La78": "8 O at 2.42 to 2.66", "La80": "8 O at 2.26 to 3.02, S109 3.33", "O101": "H104 0.98, H110 1.02, La78 2.60, La80 2.85", "S109": "H111 1.34, La80 3.33", "H110": "O101 1.02"}, "bader_charges_e": {"La78": 2.18, "La80": 2.13, "O101": -1.28, "S109": -0.62, "H110": 0.58}, "gap_eV": {"r²SCAN+rVV10": 4.05, "HSE06-D3(BJ)": 4.62}, "dipole_e_Å": 0.09}, {"state": "the surface after the step", "is": "a minimum", "lengths_Å": {"La80–S109": 3.09}, "stiff_vibrations_per_cm": [2660], "bonded_neighbours_Å": {"La78": "O84 2.41, O87 2.47, O90 2.47, O66 2.50, O93 2.57, O72 2.62, O69 2.69, S109 3.19", "La80": "O85 2.29, O84 2.34, O89 2.65, O92 2.67, O71 2.67, O88 2.74, O69 2.79, S109 3.09", "S109": "H111 1.34, La80 3.09, La78 3.19"}, "bader_charges_e": {"La78": 2.14, "La80": 2.12, "S109": -0.64}, "gap_eV": {"r²SCAN+rVV10": 3.87, "HSE06-D3(BJ)": 4.53}, "band_edges_from_the_vacuum_eV": {"r²SCAN+rVV10": {"highest_filled": -4.97, "lowest_empty": -1.1}, "HSE06-D3(BJ)": {"highest_filled": -5.58, "lowest_empty": -1.05}}, "dipole_e_Å": 0.43, "other_bonds_since_the_reactants": "La78–S109 formed"}, {"state": "the leaving gas", "is": "a molecule of H₂O", "lengths_Å": {"H110–O101": 0.96}, "stiff_vibrations_per_cm": [1642, 3810, 3913], "bonded_neighbours_Å": {"O101": "H110 0.96, H104 0.96", "H110": "O101 0.96"}, "bader_charges_e": {"O101": -1.14, "H110": 0.57}, "homo_lumo_gap_eV": {"r²SCAN+rVV10": 7.22, "HSE06-D3(BJ)": 7.97}}]}, "structures": {"about": "Positions in Å of the reacting groups and the atoms that hold them, with the vacuum along +z. The slab is periodic in its plane, so two bonded atoms may be printed a cell apart. The minima and saddles are r²SCAN+rVV10's.", "the path's start": "La78 -0.01 10.98 15.79; La80 -1.97 8.00 15.97; O101 -1.12 9.65 17.64; H104 -1.91 10.12 17.92; S109 -1.98 7.78 20.85; H110 -1.47 8.78 20.11; H111 -1.96 8.49 21.98", "the path's end": "La78 0.01 11.03 15.70; La80 -1.91 7.92 16.10; O101 -1.02 9.98 17.86; H104 -1.64 10.73 17.88; S109 -2.14 7.70 19.42; H110 -1.33 9.28 18.53; H111 -2.96 8.52 20.09"}, "notes_on_the_results": {"doubts": ["The old group bridged, but at the path's end S109 has no bond to La78. The new group takes that place only once the old one has gone, as the reaction energy includes."]}, "run_times": ["search for the step's paths with the learned potential PET-MAD and D3(BJ) (111 atoms): 6,062 s on 16 vCPUs (AMD EPYC).", "first guesses at the step's saddles with the learned potential PET-MAD and D3(BJ) (111 atoms): 276 s on 16 vCPUs (Intel Xeon).", "searches for saddles and their ends with a learned potential, and not DFT, 3 runs (111 atoms): 32 to 314 s each on one shared H100.", "turning groups about their bonds, with no energies: 3 s on 4 vCPUs (AMD EPYC).", "relaxations with a learned potential, and not DFT, 2 runs (108 to 111 atoms): 24 to 42 s each on one shared H100.", "checks of the proposed structures with the learned potential PET-MAD and D3(BJ), 2 runs (111 atoms): 43 to 472 s each on 8 vCPUs (AMD EPYC, Intel Xeon).", "r²SCAN+rVV10 relaxation in our DFT code, with the learned potential PET-MAD choosing the steps, 10 runs (108 to 111 atoms): 59 to 329 s each on 16 vCPUs (AMD EPYC, AMD EPYC 9755, Intel Xeon).", "r²SCAN+rVV10 single point in our DFT code, with a search for lower electronic states, 12 runs (108 to 111 atoms): 72 to 234 s each on 16 vCPUs (AMD EPYC, AMD EPYC 9755, Intel Xeon, Intel Xeon 6975P-C, Intel Xeon Platinum 8488C).", "r²SCAN+rVV10 relaxation of a molecule in our DFT code, with the learned potential PET-MAD choosing the steps, 2 runs (3 atoms): 14 to 32 s each on 8 vCPUs (AMD EPYC, Intel Xeon).", "r²SCAN+rVV10 single point of a molecule in our DFT code, with a search for lower electronic states, 2 runs (3 atoms): 12 to 20 s each on 8 vCPUs (AMD EPYC).", "r²SCAN+rVV10 search for saddles and their ends in our DFT code, with the learned potential PET-MAD choosing the steps (111 atoms): 5,423 s on 16 vCPUs (Intel Xeon).", "search for the lowest product with the learned potential PET-MAD and D3(BJ) (111 atoms): 393 s on 16 vCPUs (AMD EPYC).", "rev-vdW-DF2 single point of a molecule in our DFT code, with a search for lower electronic states, 2 runs (3 atoms): 11 to 12 s each on 8 vCPUs (AMD EPYC).", "RPBE single point of a molecule in our DFT code, with a search for lower electronic states, 2 runs (3 atoms): 6 s each on 8 vCPUs (AMD EPYC).", "HSE06-D3(BJ) single point of a molecule in our DFT code, with a search for lower electronic states, 2 runs (3 atoms): 10 to 11 s each on 8 vCPUs (AMD EPYC).", "ωB97M-V single point of a molecule in our DFT code, with a search for lower electronic states, 2 runs (3 atoms): 30 to 32 s each on 8 vCPUs (AMD EPYC).", "rev-vdW-DF2 single point in our DFT code, with a search for lower electronic states (108 atoms): 82 s on 16 vCPUs (Intel Xeon).", "RPBE single point in our DFT code, with a search for lower electronic states (108 atoms): 58 s on 16 vCPUs (AMD EPYC).", "HSE06-D3(BJ) single point in our DFT code, with a search for lower electronic states (108 atoms): 16 s on one H200.", "ωB97M-V single point in our DFT code, with a search for lower electronic states (108 atoms): 27 s on one H200.", "rev-vdW-DF2 single points on 3 structures in our DFT code, with a search for lower electronic states (111 atoms): 281 s on 16 vCPUs (AMD EPYC 9755).", "RPBE single points on 3 structures in our DFT code, with a search for lower electronic states (111 atoms): 254 s on 16 vCPUs (AMD EPYC 9755).", "HSE06-D3(BJ) single points on 3 structures in our DFT code, with a search for lower electronic states (111 atoms): 1,533 s on 16 vCPUs (AMD EPYC 9755).", "ωB97M-V single points on 3 structures in our DFT code, with a search for lower electronic states (111 atoms): 5,071 s on 16 vCPUs (AMD EPYC 9755).", "r²SCAN+rVV10 force constants by finite differences in our DFT code, 4 runs (108 to 111 atoms): 231 to 910 s each on 16 vCPUs (AMD EPYC, AMD EPYC 9755, Intel Xeon).", "r²SCAN+rVV10 force constants by finite differences in our DFT code, 2 runs (3 atoms): 31 to 35 s each on 8 vCPUs (AMD EPYC)."]}